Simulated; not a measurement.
{"formula": "Ba2Gd(BO3)2Cl", "space_group": "P2_1/m", "property": "refractive index and optical absorption", "method": {"name": "r²SCAN by independent particles, moved to HSE06's gap, without excitons, local fields, phonons or spin–orbit coupling", "program": "dft", "known_error": "We have no test on magnets, and in our tests on 54 other crystals with direct gaps over 1.2 eV, it missed the refractive index measured below the gap by 3% on average."}, "notes": ["In a magnet one shift for all transitions is crude, and those within an ion's own shell, which colour many such crystals, are missing. r²SCAN misplaces the f levels of Gd, so the transitions from or to them are unreliable.", "The remaining notes are on the crystal's structure and ground state.", "The gap in r²SCAN is typically 20 to 30% too narrow, by our tests.", "r²SCAN can choose the wrong magnetic order, or give one to a crystal that really has none."], "structure": {"cell": {"a": 6.478, "b": 5.336, "c": 11.384, "beta": 95.91}, "sites": [["Ba", "2e", 0.0939, 0.25, 0.2084], ["Ba", "2e", 0.3413, 0.25, 0.5735], ["Gd", "2e", 0.3461, 0.25, 0.9114], ["B", "2e", 0.6249, 0.25, 0.2778], ["B", "2e", 0.7894, 0.25, 0.9246], ["O", "2e", 0.4748, 0.25, 0.3545], ["O", "2e", 0.9902, 0.25, 0.9023], ["O", "4f", 0.2893, 0.5292, 0.7584], ["O", "4f", 0.3227, 0.5306, 0.0673], ["Cl", "2e", 0.8497, 0.25, 0.5848]], "relaxed_in": "r²SCAN", "starting_structure": "a calculated one from the Materials Project"}, "values": {"refractive_index_at_long_wavelengths": 1.75, "electronic_permittivity": 3.08, "refractive_index_at_589_nm": 1.78, "refractive_index_at_589_nm_by_polarisation": {"at 37° from c": 1.73, "along b": 1.79, "at 31° from a": 1.8}, "birefringence_at_long_wavelengths": 0.067, "birefringence_at_589_nm": 0.07, "abbe_number": 53, "onset_of_direct_absorption_at_1_per_μm_eV": 6.08, "onset_above_band_gap_eV": 0.32, "onset_of_direct_absorption_at_10_per_μm_eV": 6.92, "direct_absorption_at_589_nm_per_μm": 0, "efficiency_of_an_ideal_solar_cell_0.5_μm_thick_by_direct_absorption_percent": 0.0}, "ground_state": {"method": "r²SCAN", "program": "dft", "energy_above_hull_meV_per_atom": 0, "magnetic_order": "antiferromagnetic"}, "notes_on_the_results": {"notes": ["Every transition is moved up by 1.07 eV, which makes the least direct gap 5.84 eV, as in HSE06. The band gap in HSE06 is 5.75 eV, and without phonons nothing is absorbed between the two.", "The transition across r²SCAN's least direct gap, at Γ, is weak: its Kane energy 2|p|²/m is 0.08 eV, as a mean over polarisations. The first transition at that point whose mean Kane energy is 1 eV or more lies 1.11 eV higher.", "Some polarisation reaches 1 per μm at 6.02 eV, and at 6.19 eV all of them do, a spread of 0.17 eV. The first polarisation lies along b and the last at 25° from a, 90° apart.", "Up to 13 eV, the mean ε₂, smoothed, has a peak of 4.7 at 9.5 eV.", "The onsets share the error of HSE06's gap. In our tests on crystals other than halides to which it gave 4 to 6 eV, HSE06 missed 14 measured band gaps by 0.4 eV on average, nearly always too narrow, and 28 edges of absorption by as much, either way."]}, "run_times": {"this_property": ["HSE06 single point with band energies (24 atoms, 18 k-points, bands at 8 k-points, spin-polarised): 2.5 min on 16 vCPUs (AMD EPYC).", "r²SCAN single point with independent-particle optics, 2 runs (24 atoms, 108 k-points, spin-polarised): 1.9 min (1 k-point for the optics, 93 empty bands) and 44 min (124 empty bands) on 16 vCPUs (AMD EPYC).", "Together these used 13 vCPU-hours."]}}